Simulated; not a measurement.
{"formula": "Ni6RuPt", "space_group": "P4/mmm", "property": "relaxed structure and formation energy", "method": {"name": "r²SCAN", "program": "dft", "known_error": "On magnetic metals in our tests, it missed measured formation enthalpies by 0.08 eV per atom and volumes by 2% on average. Its competing phases and elements may have used any of our builds. Put on one zero, their energies agreed within 0.13 meV per atom in nine of ten, but about one magnetic run in fifty ended in another state."}, "notes": ["A learned potential took the relaxation's first steps, and DFT finished it. No distortion of lower symmetry was looked for, except any that an order of spins or orbitals brings, so the crystal may be unstable against one.", "The values with spin–orbit coupling rest on a further run, with no atom moved and the spins started along c. All the others leave it out.", "The hull is built from a list of measured and predicted phases of these elements, in the same method. Most of those were relaxed by a learned potential and then loosely by DFT, which in a few left the potential's cell as it was.", "In our tests the cohesive energies of 22 transition metals missed by 0.4 eV per atom on average, and a compound carries its elements' errors in proportion.", "The states at the Fermi level are averaged over about 0.1 eV.", "A label such as Ni1 counts that element's sites, in the structure's order.", "The formation energy is relative to ferromagnetic fcc Ni, hcp Ru and fcc Pt.", "Our list of phases has no other structure of this formula, so none was compared.", "The magnetic orders were compared without spin–orbit coupling, which is strong on Ru, and can change which is lowest.", "r²SCAN can give a metal moments that are too large, or that the real one lacks, and can choose the wrong order."], "values": {"formation_energy_eV_per_atom": 0.013, "energy_above_hull_meV_per_atom": 57, "cohesive_energy_eV_per_atom": 4.97, "band_gap_eV": 0.0, "states_at_fermi_level_per_eV_per_atom": 1.04, "unenhanced_sommerfeld_coefficient_mJ_per_K2_per_mol_of_atoms": 2.46, "density_g_per_cm3": 11.43, "volume_Å3_per_atom": 11.77, "magnetic_order": "ferromagnetic", "kind_of_order_is_decided_in_this_method": true, "net_moment_μB_per_formula_unit": 7.15, "formation_energy_with_spin_orbit_eV_per_atom": 0.014, "band_gap_with_spin_orbit_eV": 0.0, "states_at_fermi_level_with_spin_orbit_per_eV_per_atom": 1.06, "dimensions_of_bonding": 3, "is_polar": false, "nearest_neighbours_Å": {"Ni–Ni": 2.53, "Ni–Ru": 2.53, "Ni–Pt": 2.56}, "neighbours": {"Ni1": "8 Ni at 2.53 Å and 4 Ru at 2.56 Å [cuboctahedron]", "Ni2": "4 Pt at 2.56 Å and 8 Ni at 2.58 Å [cuboctahedron]", "Ni3": "8 Ni (2 at 2.53, 4 at 2.56 and 2 at 2.58 Å), 2 Ru at 2.53 Å and 2 Pt at 2.58 Å [cuboctahedron]", "Ru": "12 Ni (8 at 2.53 and 4 at 2.56 Å) [cuboctahedron]", "Pt": "12 Ni (4 at 2.56 and 8 at 2.58 Å) [cuboctahedron]"}, "shortest_distances_of_other_pairs_Å": {"Ru–Pt": 3.59, "Ru–Ru": 3.62, "Pt–Pt": 3.62}, "lowest_mixture_of_other_formulas": [{"formula": "Ni3Pt", "space_group": "Pm-3m", "share_of_atoms": 0.5, "formation_energy_eV_per_atom": -0.09, "structure_is_from": "the Materials Project"}, {"formula": "Ni", "share_of_atoms": 0.375}, {"formula": "Ru", "share_of_atoms": 0.125}], "energy_above_that_mixture_meV_per_atom": 57}, "structure": {"cell": {"a": 3.619, "c": 7.19}, "sites": [["Ni", "1a", 0, 0, 0], ["Ni", "1b", 0, 0, 0.5], ["Ni", "4i", 0, 0.5, 0.2451], ["Ru", "1c", 0.5, 0.5, 0], ["Pt", "1d", 0.5, 0.5, 0.5]], "relaxed_in": "r²SCAN", "before_relaxation": {"source": "a calculated one from the Alexandria database", "space_group": "P4/mmm", "cell": {"a": 3.622, "c": 7.256}, "sites": [["Ni", "1a", 0, 0, 0], ["Ni", "1b", 0, 0, 0.5], ["Ni", "4i", 0, 0.5, 0.2433], ["Ru", "1c", 0.5, 0.5, 0], ["Pt", "1d", 0.5, 0.5, 0.5]]}}, "run_times": {"relaxation_and_ground_state": ["The learned potential PET-OMat, first guess at the structure, which DFT may not use (8 atoms): 10 s on 4 vCPUs (AMD EPYC).", "r²SCAN single point, 15 runs (8 atoms): from 9 s (100 k-points, spin-polarised) to 32 s (968 k-points, spin-polarised) on 4 vCPUs (AMD EPYC), summing to 4.7 min.", "r²SCAN relaxation (8 atoms, 432 k-points, spin-polarised, 4 steps): 11 s on 16 vCPUs (AMD EPYC).", "r²SCAN relaxation (8 atoms, 384 k-points, 7 steps): 18 s on 4 vCPUs (AMD EPYC).", "r²SCAN single point with band energies (8 atoms, 968 k-points, bands at 234 k-points, spin-polarised): 20 s on 16 vCPUs (AMD EPYC).", "r²SCAN single point with density of states (8 atoms, 216 k-points, 1,728-point k-mesh for the density of states, spin-polarised): 13 s on 16 vCPUs (AMD EPYC).", "r²SCAN+SOC single point with density of states (8 atoms, 216 k-points, 1,728-point k-mesh for the density of states): 27 s on 16 vCPUs (AMD EPYC).", "Together these used 40 vCPU-minutes."]}}